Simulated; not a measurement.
{"formula": "K4Cu3(HAsO4)2(AsO4)2", "space_group": "P2_1/c", "property": "refractive index and optical absorption", "method": {"name": "r²SCAN by independent particles, moved to HSE06's gap, without excitons, local fields, phonons or spin–orbit coupling", "program": "dft", "known_error": "We have no test on magnets, and in our tests on 54 other crystals with direct gaps over 1.2 eV, it missed the refractive index measured below the gap by 3% on average."}, "notes": ["The onsets share the error of HSE06's gap. In our tests on nine magnetic oxides of copper, HSE06's gap was always wider than the measured one, by 1.4 eV on average.", "The remaining notes are on the crystal's structure and ground state.", "r²SCAN can choose the wrong magnetic order, or give one to a crystal that really has none."], "caution": "Some of these results are doubtful; see the notes after them.", "values": {"refractive_index_at_long_wavelengths": 1.69, "electronic_permittivity": 2.85, "refractive_index_at_589_nm": 1.71, "refractive_index_at_589_nm_by_polarisation": {"along b": 1.69, "at 14° from a": 1.71, "at 14° from c": 1.74}, "birefringence_at_long_wavelengths": 0.042, "birefringence_at_589_nm": 0.049, "abbe_number": 34, "onset_of_direct_absorption_at_1_per_μm_eV": 4.2, "onset_above_band_gap_eV": 0.04, "onset_of_direct_absorption_at_10_per_μm_eV": 4.21, "direct_absorption_at_589_nm_per_μm": 0, "efficiency_of_an_ideal_solar_cell_0.5_μm_thick_by_direct_absorption_percent": 0.0}, "structure": {"cell": {"a": 9.426, "b": 10.077, "c": 9.638, "beta": 118.25}, "sites": [["K", "4e", 0.2614, 0.0054, 0.8208], ["K", "4e", 0.4034, 0.1236, 0.3382], ["Cu", "2a", 0, 0, 0], ["Cu", "4e", 0.1182, 0.6574, 0.8783], ["H", "4e", 0.3785, 0.1995, 0.6206], ["As", "4e", 0.1007, 0.2081, 0.4549], ["As", "4e", 0.3158, 0.6673, 0.6884], ["O", "4e", 0.0056, 0.1486, 0.8578], ["O", "4e", 0.0558, 0.0757, 0.3411], ["O", "4e", 0.0844, 0.1971, 0.6216], ["O", "4e", 0.2162, 0.5389, 0.5667], ["O", "4e", 0.2483, 0.681, 0.1081], ["O", "4e", 0.3016, 0.251, 0.5194], ["O", "4e", 0.317, 0.6539, 0.8651], ["O", "4e", 0.492, 0.1408, 0.7726]], "relaxed_in": "r²SCAN", "starting_structure": "a calculated one from the Materials Project"}, "ground_state": {"method": "r²SCAN", "program": "dft", "energy_above_hull_meV_per_atom": 0, "magnetic_order": "antiferromagnetic"}, "notes_on_the_results": {"notes": ["Every transition is moved up by 2.34 eV, which makes the least direct gap 4.20 eV, as in HSE06. The band gap in HSE06 is 4.16 eV, and without phonons nothing is absorbed between the two.", "The transition across r²SCAN's least direct gap, at Γ, is forbidden or nearly so: its Kane energy 2|p|²/m is under 0.01 eV. No transition at that point up to 3.0 eV higher has a mean Kane energy of 1 eV. But absorption is strong just above that gap, so the transition across the least direct gap doesn't describe the edge.", "The polarisations' onsets lie close together: their spread, from where one reaches 1 per μm to where all do, is 0.08 eV.", "Up to 11 eV, the mean ε₂, smoothed by 0.1 eV, has peaks of 1.5 at 4.3 eV and 1.0 at 5.8 eV.", "The shift exceeds the gap that it corrects, so the strength of the absorption near the edge is uncertain. Where that absorption is strong, the index is uncertain too, even at long wavelengths. In a magnet one shift for all transitions is crude, and those within an ion's own shell, which colour many such crystals, are missing.", "The remaining notes are on the crystal's structure and ground state.", "Without a U, the gap in r²SCAN of a compound with moments on an open d shell can be several times too narrow."]}, "run_times": {"this_property": ["HSE06 single point with band energies (58 atoms, 8 k-points, bands at 4 k-points, spin-polarised): 3.4 min on 32 vCPUs (Intel Xeon).", "r²SCAN single point with independent-particle optics (58 atoms, 48 k-points, 423 bands, k·p interpolation between the k-points, spin-polarised): 3.5 min on 16 vCPUs (AMD EPYC).", "r²SCAN single point with independent-particle optics (58 atoms, 48 k-points, 1 k-point for the optics, 82 empty bands, spin-polarised): 3.5 min on 16 vCPUs (AMD EPYC).", "Together these used 3.6 vCPU-hours."]}}